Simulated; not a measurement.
{"formula": "Tl2TeI6", "space_group": "P2_1/c", "property": "the band gap in LAK, TASK, mTASK or HLE17, semilocal stand-ins for a hybrid", "method": {"name": "a meta-GGA made for gaps, starting from the crystal as relaxed in r²SCAN+rVV10", "program": "VASP 6.6.1", "settings": {"functional": "TASK"}, "run_in": "TASK", "in_general": "Each meta-GGA is self-consistent on the ground state's structure and magnetic order, without spin–orbit coupling. Against measured gaps, our mean signed errors for s–p semiconductors and for insulators over 4.5 eV were: TASK +0.1 and −0.5 eV, mTASK +0.4 and +0.5, LAK −0.2 and −2.4, HLE17 −0.3 and −1.7, and r²SCAN −0.6 and −2.5. All were low for oxides with empty d shells, and TASK averaged −0.7 in oxides and fluorides. VASP gives the levels, and our own scripts find the band edges. Any check in GPAW calls Libxc through a wrapper of our own for LAK and HLE17, and makes some of its PAW files afresh.", "caveats": ["With Tl, Pb or Bi, TASK's gaps lay 0.9 eV over the measured ones on average in our 15 tests, partly for want of spin–orbit coupling."]}, "notes": ["With Tl, Pb or Bi, TASK's gaps lay 0.9 eV over the measured ones on average in our 15 tests, partly for want of spin–orbit coupling."], "values": {"band_gap_in_TASK_in_eV": 2.13, "excess_of_the_least_direct_gap_over_the_band_gap_in_TASK_in_eV": 0.09}, "structure": {"cell": {"a": 7.682, "b": 8.34, "c": 13.541, "beta": 123.75}, "sites": [["Tl", "4e", 0.2903, 0.096, 0.753], ["Te", "2a", 0, 0, 0], ["I", "4e", 0.1619, 0.0061, 0.2553], ["I", "4e", 0.2266, 0.6947, 0.0394], ["I", "4e", 0.3616, 0.1917, 0.0443]], "relaxed_in": "r²SCAN+rVV10", "starting_structure": "a measured one from the Crystallography Open Database"}, "notes_on_the_results": {"notes": ["Band gap in TASK, by VASP, on the structure that r²SCAN+rVV10 gave: 2.13 eV, indirect, from a point near k = (0.08, 0.2, −0.25) to the zone-boundary point k = (0.5, 0, 0). The least direct gap is 2.22 eV, at the zone-boundary point k = (0.5, 0, 0). Here k is in the reciprocal axes of the conventional cell.", "Band gap in r²SCAN+rVV10 itself, by our DFT code in the ground state: 1.67 eV, indirect, from a point near k = (0.08, 0.19, −0.26) to the zone-boundary point k = (0.5, 0, 0)."]}, "run_times": {"this_calculation": ["VASP, TASK ground state and band-edge search (18 atoms, 18 k-points): 19 min on 16 vCPUs (Intel Xeon)."]}}